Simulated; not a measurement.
{"formula": "MnSbSe3", "space_group": "Pnma", "property": "Bader charges", "method": {"name": "r²SCAN+rVV10, with Bader's analysis of the density", "program": "our DFT code", "known_error": "In our tests on over 100 crystals, our DFT code's and VASP's mean charges of an element differed by 0.01 e in the median, and by about 0.3 e at most, in perchlorates, where our DFT code's match a calculation with all the electrons."}, "notes": ["Sites are numbered by element in the order of the structure's list, and are given only where an element's atoms differ by 0.05 e or more.", "A Bader charge is not an oxidation state: in a salt it's usually smaller, and in an alloy it also counts how the atoms share the space.", "Our own script averages the atoms' charges, and gives any maximum of the density on a bond between two like atoms of a non-metal or metalloid to those atoms.", "Electrons between the atoms, as in an electride, count as an atom's unless the density has a maximum there.", "The values leave out spin–orbit coupling.", "The remaining notes are on the crystal's structure and ground state.", "Without a U, r²SCAN+rVV10 can turn an insulating sulfide or selenide with moments into a metal, as r²SCAN did GaV₄S₈ in our tests, though most such metals had no gap in HSE06 either.", "r²SCAN+rVV10 can give a metal moments that are too large, or that the real one lacks, and can choose the wrong order."], "values": {"mean_charges_e": {"Mn": 1.18, "Sb": 1.0, "Se": -0.73}, "charges_of_unlike_sites_e": {"Se1": -0.77, "Se2": -0.65, "Se3": -0.77}, "mean_basin_volumes_Å3": {"Mn": 11.3, "Sb": 23.6, "Se": 28.1}}, "structure": {"cell": {"a": 9.277, "b": 3.869, "c": 13.277}, "sites": [["Mn", "4c", 0.1527, 0.25, 0.0433], ["Sb", "4c", 0.0258, 0.25, 0.6497], ["Se", "4c", 0.1684, 0.25, 0.4759], ["Se", "4c", 0.2897, 0.25, 0.209], ["Se", "4c", 0.5007, 0.25, 0.6111]], "relaxed_in": "r²SCAN+rVV10", "starting_structure": "a calculated one from the Alexandria database"}, "ground_state": {"method": "r²SCAN+rVV10", "program": "our DFT code", "energy_above_hull_meV_per_atom": 9, "magnetic_order": "ferromagnetic"}, "run_times": {"this_property": ["Our DFT code, r²SCAN+rVV10 single point with Bader charges (20 atoms, 192 k-points, spin-polarised): 1.9 min on 16 vCPUs (AMD EPYC)."]}}